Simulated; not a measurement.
{"formula": "CsPuBr2Cl6", "space_group": "P-1", "property": "electric field gradients and quadrupole couplings", "method": {"name": "r²SCAN+U (U = 1 eV on Pu)", "program": "dft", "known_error": "In our tests on 74 crystals, none a known magnet or with a U, 83 quadrupole couplings lay typically 10% from the measured ones, but small ones can be far off, and in four salts with nearly degenerate d orbitals Fe's Mössbauer splittings were mostly 1.6 to 3 times too large."}, "notes": ["The gradients are for atoms at rest. Vzz is the tensor's principal value of largest size. A coupling is the size of eQVzz/h, for the isotope's tabulated quadrupole moment Q (Stone, IAEA, INDC(NDS)-0833, 2021). A site's number counts its element's sites in the structure's order.", "Spin–orbit coupling is left out, which can move the gradients at and beside Pu. In our tests it moved some heavy elements' by next to nothing, and Bi's in Bi₂Se₃ by over half.", "The gradients are those of the magnetic state, whose order, uneven filling of the orbitals or slight distortion can give a site a gradient or an asymmetry that the structure's symmetry forbids. Where it makes a site's atoms differ, the largest is given. An NQR line leaves out the hyperfine field of that order, which would split it.", "The remaining notes are on the crystal's structure and ground state.", "With spin–orbit coupling a gap in r²SCAN+U is usually too narrow, so it needn't be nearer the real one than the gap without.", "r²SCAN+U can choose the wrong magnetic order, or give one to a crystal that really has none."], "caution": "Some of these results are doubtful; see the notes after them.", "values": {"sites": {"Cs": {"Vzz_1e21_V_per_m2": 2.97, "asymmetry": 0.87, "isotope": "133Cs", "quadrupole_coupling_size_MHz": 0.246, "highest_NQR_line_MHz": 0.048}, "Pu": {"Vzz_1e21_V_per_m2": null}, "Br": {"Vzz_1e21_V_per_m2": 104, "asymmetry": 0.09, "isotope": "79Br", "quadrupole_coupling_size_MHz": 776, "highest_NQR_line_MHz": 389}, "Cl1": {"Vzz_1e21_V_per_m2": 9.77, "asymmetry": 0.15, "Vzz_axis": "towards a neighbouring Pu", "isotope": "35Cl", "quadrupole_coupling_size_MHz": 19.3, "highest_NQR_line_MHz": 9.69}, "Cl2": {"Vzz_1e21_V_per_m2": 9.87, "asymmetry": 0.01, "Vzz_axis": "towards a neighbouring Pu", "isotope": "35Cl", "quadrupole_coupling_size_MHz": 19.5, "highest_NQR_line_MHz": 9.75}, "Cl3": {"Vzz_1e21_V_per_m2": 8.44, "asymmetry": 0.54, "Vzz_axis": "towards a neighbouring Pu", "isotope": "35Cl", "quadrupole_coupling_size_MHz": 16.7, "highest_NQR_line_MHz": 8.73}}}, "structure": {"cell": {"a": 6.949, "b": 7.295, "c": 7.505, "alpha": 83.56, "beta": 84.19, "gamma": 71.9}, "sites": [["Cs", "1a", 0, 0, 0], ["Pu", "1f", 0.5, 0, 0.5], ["Br", "2i", 0.1504, 0.4384, 0.0739], ["Cl", "2i", 0.1306, 0.1805, 0.5514], ["Cl", "2i", 0.4239, 0.8256, 0.2586], ["Cl", "2i", 0.4542, 0.7349, 0.7369]], "relaxed_in": "r²SCAN+U (U = 1 eV on Pu)", "starting_structure": "a calculated one from the Alexandria database"}, "ground_state": {"method": "r²SCAN+U", "program": "dft", "energy_above_hull_meV_per_atom": 71, "magnetic_order": "ferromagnetic", "kind_of_order_is_decided_in_this_method": false}, "notes_on_the_results": {"notes": ["In 10²¹ V/m², Vzz comes out as −3.94 (asymmetry 0.72) at Pu. That isn't given as a value, since the f shell may be partly filled, and this calculation can't be relied on for which of its orbitals are filled.", "By Löwdin's projections, Cl1's p orbital along the axis of Vzz holds 1.63 electrons, and the two across it 1.80 each on average; Cl2's p orbital along the axis of Vzz holds 1.64 electrons, and the two across it 1.81 each on average; Cl3's p orbital along the axis of Vzz holds 1.66 electrons, and the two across it 1.81 each on average. These counts move charge from anions to cations, so they compare only between sites with like neighbours, and to about 0.03 electron. In our tests an imbalance of under 0.2 electron followed the gradient poorly.", "Where the asymmetry is near 1, Vzz's sign and axis say little.", "The remaining notes are on the crystal's structure and ground state.", "The ground state's moments on plutonium are the spins alone, without the orbital moments that spin–orbit coupling brings. The real moments on plutonium, and their order, may be quite different, or they may vanish.", "The magnetic order is undecided, since the lowest states are too close to rank with confidence.", "The gap depends on the order: in r²SCAN+U and on the same k-points, another state, with opposed spins and no net moment, has a gap that is 0.08 eV wider.", "The electrons with a U may settle in several states, and this is the lowest that a search found in this cell."]}, "run_times": {"this_property": ["r²SCAN+U single point with electric field gradients (10 atoms, 144 k-points, spin-polarised): 39 s on 16 vCPUs (AMD EPYC).", "r²SCAN+U single point (10 atoms, 144 k-points, spin-polarised): 74 s on 16 vCPUs (Intel Xeon).", "Together these used 30 vCPU-minutes."]}}